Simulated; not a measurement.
{"formula": "C15H16BrNO4", "space_group": "P2_1", "property": "orbital make-up of the electronic states", "method": {"name": "r²SCAN+rVV10, with Löwdin's projections of the states", "program": "our DFT code", "known_error": "In our tests on 61 crystals, our DFT code and VASP agreed within 0.05 eV on a centre and 1 point on a share nine times in ten, but another choice of orbitals often changes a share by 10 to 60% of itself, and typically moves a centre by 0.1 eV, or by 0.3 for an early metal's d and 0.7 for a metal's p."}, "notes": ["Our DFT code projects the states on free atoms' orbitals, made orthogonal by Löwdin's method, and our own script averages over energy, so counts and shares are approximate.", "A shell's centre is the mean energy of the middle 80% of its filled states, over all its element's atoms, and its marks are the means around their 10% and 90% points. Its count includes its share of the bonds, so a formally empty shell has one too.", "Energies are from the valence-band top, and states are counted down to −12 eV. A shell may have gaps between its marks, so its centre is a mean and needn't be a level. Weight in a distant band can pull a mark far out, and the centre too.", "The shares of the highest filled and the lowest empty state are means over any states that are degenerate with them. Those within 0.3 eV can differ, since a flatter band nearby can outweigh that state.", "The rest of the states lies in shells that aren't named, such as most elements' outer s, or in no orbital, as between the atoms.", "These states are calculated without spin–orbit coupling, which would split Br 4p.", "The remaining notes are on the crystal's structure and ground state.", "In a crystal of molecules, the gap in r²SCAN+rVV10 was typically 35 to 45% narrower than by G₀W₀ in our tests."], "caution": "Some of these results are doubtful; see the notes after them.", "structure": {"cell": {"a": 5.278, "b": 10.497, "c": 12.981, "beta": 99.67}, "sites": [["C", "2a", 0.0099, 0.0002, 0.4034], ["C", "2a", 0.0002, 0.4189, 0.501], ["C", "2a", 0.0774, -0.0001, 0.5977], ["C", "2a", 0.086, 0.5132, 0.8425], ["C", "2a", 0.0873, 0.3591, 0.2657], ["C", "2a", 0.1449, 0.9218, 0.6996], ["C", "2a", 0.1252, 0.5797, 0.9364], ["C", "2a", 0.1159, 0.6067, 0.4018], ["C", "2a", 0.2514, 0.5322, 0.7714], ["C", "2a", 0.2673, 0.3569, 0.5236], ["C", "2a", 0.2949, 0.9993, 0.7892], ["C", "2a", 0.3288, 0.6651, 0.9561], ["C", "2a", 0.3688, 0.3877, 0.6361], ["C", "2a", 0.4597, 0.6146, 0.7928], ["C", "2a", 0.4989, 0.6816, 0.8863], ["H", "2a", -0.0035, 0.5665, 0.9923], ["H", "2a", 0.0738, 0.9478, 0.1758], ["H", "2a", 0.0233, 0.303, 0.1952], ["H", "2a", 0.1471, 0.845, 0.4994], ["H", "2a", 0.17, 0.0653, 0.8218], ["H", "2a", 0.1882, 0.2945, 0.3242], ["H", "2a", 0.2179, 0.7433, 0.3226], ["H", "2a", 0.2557, 0.0487, 0.5868], ["H", "2a", 0.2214, 0.4313, 0.2465], ["H", "2a", 0.272, 0.8458, 0.6801], ["H", "2a", 0.2701, 0.2545, 0.51], ["H", "2a", 0.3832, 0.9357, 0.8517], ["H", "2a", 0.3421, 0.2476, 0.096], ["H", "2a", 0.4008, 0.3998, 0.4777], ["H", "2a", 0.4468, 0.056, 0.7639], ["H", "2a", 0.4119, 0.1264, 0.2635], ["O", "2a", 0.076, 0.6792, 0.317], ["O", "2a", 0.1708, 0.0782, 0.3919], ["O", "2a", 0.2883, 0.6277, 0.475], ["O", "2a", 0.4324, 0.8507, 0.3099], ["N", "2a", 0.2017, 0.4699, 0.6727], ["Br", "2a", 0.3726, 0.7654, 0.0792]], "relaxed_in": "r²SCAN+rVV10", "starting_structure": "a measured one from the Crystallography Open Database"}, "values": {"filled_shells": {"C 2p": {"electrons_per_atom": 2.7, "centre_eV": -4.65, "lower_mark_eV": -9.1, "upper_mark_eV": -1.4}, "H 1s": {"electrons_per_atom": 0.7, "centre_eV": -5.09, "lower_mark_eV": -10.4, "upper_mark_eV": -2.2}, "O 2p": {"electrons_per_atom": 4.6, "centre_eV": -3.67, "lower_mark_eV": -7.6, "upper_mark_eV": -0.8}, "N 2p": {"electrons_per_atom": 3.5, "centre_eV": -6.08, "lower_mark_eV": -10.9, "upper_mark_eV": -1.2}, "Br 4p": {"electrons_per_atom": 5.0, "centre_eV": -1.8, "lower_mark_eV": -5.0, "upper_mark_eV": -0.3}}, "shares_within_0.3_eV_of_the_valence_band_top_percent": {"C 2p": 57, "Br 4p": 34, "O 2p": 4, "N 2p": 3, "H 1s": 1, "the rest": 1}, "shares_within_0.3_eV_of_the_conduction_band_bottom_percent": {"C 2p": 66, "O 2p": 22, "H 1s": 6, "N 2p": 1, "Br 4p": 1, "the rest": 5}, "shares_of_the_highest_filled_state_percent": {"C 2p": 56, "Br 4p": 34, "O 2p": 6, "N 2p": 3, "H 1s": 1, "the rest": 1}, "shares_of_the_lowest_empty_state_percent": {"C 2p": 62, "O 2p": 26, "H 1s": 6, "Br 4p": 1, "N 2p": 1, "the rest": 5}}, "ground_state": {"method": "r²SCAN+rVV10", "program": "our DFT code", "energy_above_hull_meV_per_atom": 192, "magnetic_order": "none"}, "notes_on_the_results": {"notes": ["What a shell has below the lowest energy that is counted, as in the 2s bands of N, O and F, is left out, so its count can be short. That limit may run through a band here, so the marks and centres of H 1s and N 2p may depend on it."]}, "run_times": {"this_property": ["Our DFT code, r²SCAN+rVV10 single point with density of states (74 atoms, 45 k-points, 330-point k-mesh for the density of states): 4.2 min on 16 vCPUs (AMD EPYC)."]}}